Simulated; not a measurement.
{"series": "a molecule that takes the H off one passivated site (at H110, a dangling bond on Ga, backed by three As) in a stack of Al₂O₃ on In₀.₅Ga₀.₅As(110), by the molecule", "what_changes": "the molecule", "about": "These values are gathered from the members' own records, and the series may have further members that aren't given here. A pair of members is compared in the methods that have both. The methods disagree on it if two put it in opposite orders, each by more than any stated margin, and it's otherwise too close to tell if one is within that margin. Signs are counted likewise. A percentage is null where the mean size is within the margin. Agreement between methods doesn't show that they're right.", "quantities": [{"quantity": "the barrier from the start, in eV", "methods_and_checks": [{"for": ["HF"], "about": "Plane-wave PAW DFT, with waves that fade out about a cutoff of 510 eV and end at 561, the one k-point (¼, ¼, ¼) and 0.01 eV of Gaussian smearing. A learned potential proposed each route, and r²SCAN and HSE06 each relaxed its ends and its elastic band, unless a member's note says otherwise. The other hybrids are single points on HSE06's path, and the other functionals on r²SCAN's. Each member has its own lowest route, so the partner atoms can differ, as well as what the series changes. A route has a start and an end. Each is this route's own local minimum, with the reactants or the products side by side, and their lowest form can lie well under it. A site alone was relaxed once from the clean stack's structure, with no search for lower forms. Against 10 measured activation energies of H₂'s reaction with dangling bonds and of the H's loss, with zero-point terms, HSE06 was 0.35 eV off on average (16% of their size). That missed our marks, but beat predicting no change between like cases. The others' mean misses were: HISS 0.36 eV (17%), r²SCAN 0.39 eV (18%). At the Si and Ge of a channel, its barriers counted from H₂ in the gas were on average 0.33 eV too low (21%), and its energies to free an H atom 0.48 eV too high (18%). Some of the measured barriers count from H₂ dissolved in the oxide, which could move that first error by 0.1 eV (6%) either way. Those are all in Si, SiGe, SiC or SiO₂, and no other material's, passivant's or step's energy was checked. On Al₂O₃ on In₀.₅Ga₀.₅As(110): Its faces' As was allowed to bond to the film's metal but not to O, which sets a large dipole. Six As and two Ga atoms there are threefold. In HSE06 the film's bands, and probably its defects' levels with them, lie 1.5 eV lower against the channel than on a cation-terminated (001) face, and the barrier for electrons is 1.2 eV in place of 2.8. Measured barriers are nearer the latter."}, {"for": ["H₂", "H₂O"], "about": "Plane-wave PAW DFT, with waves that fade out about a cutoff of 510 eV and end at 561, the one k-point (¼, ¼, ¼) and 0.01 eV of Gaussian smearing. A learned potential proposed each route, and r²SCAN and HSE06 each relaxed its ends and its elastic band, unless a member's note says otherwise. The other hybrids are single points on HSE06's path, and the other functionals on r²SCAN's. Each member has its own lowest route, so the partner atoms can differ, as well as what the series changes. A route has a start and an end. Each is this route's own local minimum, with the reactants or the products side by side, and their lowest form can lie well under it. Against 10 measured activation energies of H₂'s reaction with dangling bonds and of the H's loss, with zero-point terms, HSE06 was 0.35 eV off on average (16% of their size). That missed our marks, but beat predicting no change between like cases. The others' mean misses were: HISS 0.36 eV (17%), r²SCAN 0.39 eV (18%). At the Si and Ge of a channel, its barriers counted from H₂ in the gas were on average 0.33 eV too low (21%), and its energies to free an H atom 0.48 eV too high (18%). Some of the measured barriers count from H₂ dissolved in the oxide, which could move that first error by 0.1 eV (6%) either way. Those are all in Si, SiGe, SiC or SiO₂, and no other material's, passivant's or step's energy was checked. On Al₂O₃ on In₀.₅Ga₀.₅As(110): Its faces' As was allowed to bond to the film's metal but not to O, which sets a large dipole. Six As and two Ga atoms there are threefold. In HSE06 the film's bands, and probably its defects' levels with them, lie 1.5 eV lower against the channel than on a cation-terminated (001) face, and the barrier for electrons is 1.2 eV in place of 2.8. Measured barriers are nearer the latter."}], "members": [{"member": "HF", "note": "In HSE06 the start lies under 0.03 eV below the top, and so is hardly a minimum. In r²SCAN the start reacted as it relaxed, so it was relaxed again with Ga100–F264 and H263–H265 held apart, at about a learned potential's distance. It is no minimum, and energies that count from it depend on that distance. In r²SCAN the program warned that the band's barrier is doubtful. In r²SCAN no point of the path is higher than its start, which stands for the top.", "HSE06": 0.0, "HISS": 0.01, "r²SCAN": 0.0, "r²SCAN+rVV10": 0.0, "RPBE": 0.0}, {"member": "H₂", "HSE06": 0.7, "HISS": 0.8, "r²SCAN": 0.7, "r²SCAN+rVV10": 0.72, "RPBE": 0.67}, {"member": "H₂O", "note": "In r²SCAN another route's end, with the products placed otherwise, lies 0.43 eV under this one's, so the barrier from there is that much higher. The two paths differ in whether Al204–H263 changes, so some of the functionals' spread may come from that.", "HSE06": 0.88, "HISS": 0.89, "r²SCAN": 0.81, "r²SCAN+rVV10": 0.82, "RPBE": 0.77}], "agreement": {"margin": 0.05, "all methods": {"on_each_member's_sign": {"agree": 2, "disagree": 0, "too_close_to_tell": 1}, "on_each_pair's_order": {"agree": 3, "disagree": 0}}, "HISS against HSE06": {"on_each_member's_sign": {"agree": 2, "disagree": 0, "too_close_to_tell": 1}, "on_each_pair's_order": {"agree": 3, "disagree": 0}, "mean_difference": 0.04, "mean_absolute_difference_as_percent_of_the_mean_size": 7.6, "mean_absolute_difference_in_changes_between_members_as_percent_of_their_mean_size": 10.2}, "r²SCAN against HSE06": {"on_each_member's_sign": {"agree": 2, "disagree": 0, "too_close_to_tell": 1}, "on_each_pair's_order": {"agree": 3, "disagree": 0}, "mean_difference": -0.0233, "mean_absolute_difference_as_percent_of_the_mean_size": 4.4, "mean_absolute_difference_in_changes_between_members_as_percent_of_their_mean_size": 8.0}, "r²SCAN+rVV10 against HSE06": {"on_each_member's_sign": {"agree": 2, "disagree": 0, "too_close_to_tell": 1}, "on_each_pair's_order": {"agree": 3, "disagree": 0}, "mean_difference": -0.0133, "mean_absolute_difference_as_percent_of_the_mean_size": 5.1, "mean_absolute_difference_in_changes_between_members_as_percent_of_their_mean_size": 9.1}, "RPBE against HSE06": {"on_each_member's_sign": {"agree": 2, "disagree": 0, "too_close_to_tell": 1}, "on_each_pair's_order": {"agree": 3, "disagree": 0}, "mean_difference": -0.0467, "mean_absolute_difference_as_percent_of_the_mean_size": 8.9, "mean_absolute_difference_in_changes_between_members_as_percent_of_their_mean_size": 12.5}}}, {"quantity": "the reverse barrier, in eV", "methods_and_checks": [{"for": ["HF"], "about": "Plane-wave PAW DFT, with waves that fade out about a cutoff of 510 eV and end at 561, the one k-point (¼, ¼, ¼) and 0.01 eV of Gaussian smearing. A learned potential proposed each route, and r²SCAN and HSE06 each relaxed its ends and its elastic band, unless a member's note says otherwise. The other hybrids are single points on HSE06's path, and the other functionals on r²SCAN's. Each member has its own lowest route, so the partner atoms can differ, as well as what the series changes. A route has a start and an end. Each is this route's own local minimum, with the reactants or the products side by side, and their lowest form can lie well under it. A site alone was relaxed once from the clean stack's structure, with no search for lower forms. Against 10 measured activation energies of H₂'s reaction with dangling bonds and of the H's loss, with zero-point terms, HSE06 was 0.35 eV off on average (16% of their size). That missed our marks, but beat predicting no change between like cases. The others' mean misses were: HISS 0.36 eV (17%), r²SCAN 0.39 eV (18%). At the Si and Ge of a channel, its barriers counted from H₂ in the gas were on average 0.33 eV too low (21%), and its energies to free an H atom 0.48 eV too high (18%). Some of the measured barriers count from H₂ dissolved in the oxide, which could move that first error by 0.1 eV (6%) either way. Those are all in Si, SiGe, SiC or SiO₂, and no other material's, passivant's or step's energy was checked. On Al₂O₃ on In₀.₅Ga₀.₅As(110): Its faces' As was allowed to bond to the film's metal but not to O, which sets a large dipole. Six As and two Ga atoms there are threefold. In HSE06 the film's bands, and probably its defects' levels with them, lie 1.5 eV lower against the channel than on a cation-terminated (001) face, and the barrier for electrons is 1.2 eV in place of 2.8. Measured barriers are nearer the latter."}, {"for": ["H₂", "H₂O"], "about": "Plane-wave PAW DFT, with waves that fade out about a cutoff of 510 eV and end at 561, the one k-point (¼, ¼, ¼) and 0.01 eV of Gaussian smearing. A learned potential proposed each route, and r²SCAN and HSE06 each relaxed its ends and its elastic band, unless a member's note says otherwise. The other hybrids are single points on HSE06's path, and the other functionals on r²SCAN's. Each member has its own lowest route, so the partner atoms can differ, as well as what the series changes. A route has a start and an end. Each is this route's own local minimum, with the reactants or the products side by side, and their lowest form can lie well under it. Against 10 measured activation energies of H₂'s reaction with dangling bonds and of the H's loss, with zero-point terms, HSE06 was 0.35 eV off on average (16% of their size). That missed our marks, but beat predicting no change between like cases. The others' mean misses were: HISS 0.36 eV (17%), r²SCAN 0.39 eV (18%). At the Si and Ge of a channel, its barriers counted from H₂ in the gas were on average 0.33 eV too low (21%), and its energies to free an H atom 0.48 eV too high (18%). Some of the measured barriers count from H₂ dissolved in the oxide, which could move that first error by 0.1 eV (6%) either way. Those are all in Si, SiGe, SiC or SiO₂, and no other material's, passivant's or step's energy was checked. On Al₂O₃ on In₀.₅Ga₀.₅As(110): Its faces' As was allowed to bond to the film's metal but not to O, which sets a large dipole. Six As and two Ga atoms there are threefold. In HSE06 the film's bands, and probably its defects' levels with them, lie 1.5 eV lower against the channel than on a cation-terminated (001) face, and the barrier for electrons is 1.2 eV in place of 2.8. Measured barriers are nearer the latter."}], "members": [{"member": "HF", "note": "In HSE06 the start lies under 0.03 eV below the top, and so is hardly a minimum. In r²SCAN the start reacted as it relaxed, so it was relaxed again with Ga100–F264 and H263–H265 held apart, at about a learned potential's distance. It is no minimum, and energies that count from it depend on that distance. In r²SCAN the program warned that the band's barrier is doubtful. In r²SCAN no point of the path is higher than its start, which stands for the top.", "HSE06": 0.73, "HISS": 0.79, "r²SCAN": 0.78, "r²SCAN+rVV10": 0.78, "RPBE": 0.76}, {"member": "H₂", "HSE06": 1.17, "HISS": 1.23, "r²SCAN": 1.18, "r²SCAN+rVV10": 1.2, "RPBE": 1.22}, {"member": "H₂O", "note": "In r²SCAN another route's end, with the products placed otherwise, lies 0.43 eV under this one's, so the barrier from there is that much higher. The two paths differ in whether Al204–H263 changes, so some of the functionals' spread may come from that.", "HSE06": 0.85, "HISS": 0.9, "r²SCAN": 0.85, "r²SCAN+rVV10": 0.86, "RPBE": 0.8}], "agreement": {"margin": 0.05, "all methods": {"on_each_member's_sign": {"agree": 3, "disagree": 0}, "on_each_pair's_order": {"agree": 2, "disagree": 0, "too_close_to_tell": 1}}, "HISS against HSE06": {"on_each_member's_sign": {"agree": 3, "disagree": 0}, "on_each_pair's_order": {"agree": 3, "disagree": 0}, "mean_difference": 0.0567, "mean_absolute_difference_as_percent_of_the_mean_size": 6.2, "mean_absolute_difference_in_changes_between_members_as_percent_of_their_mean_size": 2.3}, "r²SCAN against HSE06": {"on_each_member's_sign": {"agree": 3, "disagree": 0}, "on_each_pair's_order": {"agree": 3, "disagree": 0}, "mean_difference": 0.02, "mean_absolute_difference_as_percent_of_the_mean_size": 2.2, "mean_absolute_difference_in_changes_between_members_as_percent_of_their_mean_size": 11.4}, "r²SCAN+rVV10 against HSE06": {"on_each_member's_sign": {"agree": 3, "disagree": 0}, "on_each_pair's_order": {"agree": 3, "disagree": 0}, "mean_difference": 0.03, "mean_absolute_difference_as_percent_of_the_mean_size": 3.3, "mean_absolute_difference_in_changes_between_members_as_percent_of_their_mean_size": 9.1}, "RPBE against HSE06": {"on_each_member's_sign": {"agree": 3, "disagree": 0}, "on_each_pair's_order": {"agree": 2, "disagree": 0, "too_close_to_tell": 1}, "mean_difference": 0.01, "mean_absolute_difference_as_percent_of_the_mean_size": 4.7, "mean_absolute_difference_in_changes_between_members_as_percent_of_their_mean_size": 22.7}}}, {"quantity": "the reaction energy, in eV", "methods_and_checks": [{"for": ["HF"], "about": "Plane-wave PAW DFT, with waves that fade out about a cutoff of 510 eV and end at 561, the one k-point (¼, ¼, ¼) and 0.01 eV of Gaussian smearing. A learned potential proposed each route, and r²SCAN and HSE06 each relaxed its ends and its elastic band, unless a member's note says otherwise. The other hybrids are single points on HSE06's path, and the other functionals on r²SCAN's. Each member has its own lowest route, so the partner atoms can differ, as well as what the series changes. A route has a start and an end. Each is this route's own local minimum, with the reactants or the products side by side, and their lowest form can lie well under it. A site alone was relaxed once from the clean stack's structure, with no search for lower forms. Against 10 measured activation energies of H₂'s reaction with dangling bonds and of the H's loss, with zero-point terms, HSE06 was 0.35 eV off on average (16% of their size). That missed our marks, but beat predicting no change between like cases. The others' mean misses were: HISS 0.36 eV (17%), r²SCAN 0.39 eV (18%). At the Si and Ge of a channel, its barriers counted from H₂ in the gas were on average 0.33 eV too low (21%), and its energies to free an H atom 0.48 eV too high (18%). Some of the measured barriers count from H₂ dissolved in the oxide, which could move that first error by 0.1 eV (6%) either way. Those are all in Si, SiGe, SiC or SiO₂, and no other material's, passivant's or step's energy was checked. On Al₂O₃ on In₀.₅Ga₀.₅As(110): Its faces' As was allowed to bond to the film's metal but not to O, which sets a large dipole. Six As and two Ga atoms there are threefold. In HSE06 the film's bands, and probably its defects' levels with them, lie 1.5 eV lower against the channel than on a cation-terminated (001) face, and the barrier for electrons is 1.2 eV in place of 2.8. Measured barriers are nearer the latter."}, {"for": ["H₂", "H₂O"], "about": "Plane-wave PAW DFT, with waves that fade out about a cutoff of 510 eV and end at 561, the one k-point (¼, ¼, ¼) and 0.01 eV of Gaussian smearing. A learned potential proposed each route, and r²SCAN and HSE06 each relaxed its ends and its elastic band, unless a member's note says otherwise. The other hybrids are single points on HSE06's path, and the other functionals on r²SCAN's. Each member has its own lowest route, so the partner atoms can differ, as well as what the series changes. A route has a start and an end. Each is this route's own local minimum, with the reactants or the products side by side, and their lowest form can lie well under it. Against 10 measured activation energies of H₂'s reaction with dangling bonds and of the H's loss, with zero-point terms, HSE06 was 0.35 eV off on average (16% of their size). That missed our marks, but beat predicting no change between like cases. The others' mean misses were: HISS 0.36 eV (17%), r²SCAN 0.39 eV (18%). At the Si and Ge of a channel, its barriers counted from H₂ in the gas were on average 0.33 eV too low (21%), and its energies to free an H atom 0.48 eV too high (18%). Some of the measured barriers count from H₂ dissolved in the oxide, which could move that first error by 0.1 eV (6%) either way. Those are all in Si, SiGe, SiC or SiO₂, and no other material's, passivant's or step's energy was checked. On Al₂O₃ on In₀.₅Ga₀.₅As(110): Its faces' As was allowed to bond to the film's metal but not to O, which sets a large dipole. Six As and two Ga atoms there are threefold. In HSE06 the film's bands, and probably its defects' levels with them, lie 1.5 eV lower against the channel than on a cation-terminated (001) face, and the barrier for electrons is 1.2 eV in place of 2.8. Measured barriers are nearer the latter."}], "members": [{"member": "HF", "note": "In HSE06 the start lies under 0.03 eV below the top, and so is hardly a minimum. In r²SCAN the start reacted as it relaxed, so it was relaxed again with Ga100–F264 and H263–H265 held apart, at about a learned potential's distance. It is no minimum, and energies that count from it depend on that distance. In r²SCAN the program warned that the band's barrier is doubtful. In r²SCAN no point of the path is higher than its start, which stands for the top.", "HSE06": -0.73, "HISS": -0.79, "r²SCAN": -0.78, "r²SCAN+rVV10": -0.78, "RPBE": -0.76}, {"member": "H₂", "HSE06": -0.47, "HISS": -0.43, "r²SCAN": -0.48, "r²SCAN+rVV10": -0.48, "RPBE": -0.55}, {"member": "H₂O", "note": "In r²SCAN another route's end, with the products placed otherwise, lies 0.43 eV under this one's, so the barrier from there is that much higher. The two paths differ in whether Al204–H263 changes, so some of the functionals' spread may come from that.", "HSE06": 0.02, "HISS": -0.01, "r²SCAN": -0.04, "r²SCAN+rVV10": -0.04, "RPBE": -0.03}], "agreement": {"margin": 0.05, "all methods": {"on_each_member's_sign": {"agree": 2, "disagree": 0, "too_close_to_tell": 1}, "on_each_pair's_order": {"agree": 3, "disagree": 0}}, "HISS against HSE06": {"on_each_member's_sign": {"agree": 2, "disagree": 0, "too_close_to_tell": 1}, "on_each_pair's_order": {"agree": 3, "disagree": 0}, "mean_difference": -0.0167, "mean_absolute_difference_as_percent_of_the_mean_size": 10.7, "mean_absolute_difference_in_changes_between_members_as_percent_of_their_mean_size": 13.3}, "r²SCAN against HSE06": {"on_each_member's_sign": {"agree": 2, "disagree": 0, "too_close_to_tell": 1}, "on_each_pair's_order": {"agree": 3, "disagree": 0}, "mean_difference": -0.04, "mean_absolute_difference_as_percent_of_the_mean_size": 9.8, "mean_absolute_difference_in_changes_between_members_as_percent_of_their_mean_size": 6.7}, "r²SCAN+rVV10 against HSE06": {"on_each_member's_sign": {"agree": 2, "disagree": 0, "too_close_to_tell": 1}, "on_each_pair's_order": {"agree": 3, "disagree": 0}, "mean_difference": -0.04, "mean_absolute_difference_as_percent_of_the_mean_size": 9.8, "mean_absolute_difference_in_changes_between_members_as_percent_of_their_mean_size": 6.7}, "RPBE against HSE06": {"on_each_member's_sign": {"agree": 2, "disagree": 0, "too_close_to_tell": 1}, "on_each_pair's_order": {"agree": 3, "disagree": 0}, "mean_difference": -0.0533, "mean_absolute_difference_as_percent_of_the_mean_size": 13.1, "mean_absolute_difference_in_changes_between_members_as_percent_of_their_mean_size": 6.7}}}, {"quantity": "the top's height over the separated reactants, with the site neutral, any molecule in the gas and any carrier at the band edge of In₀.₅Ga₀.₅As, in eV", "methods_and_checks": [{"for": ["HF"], "about": "Plane-wave PAW DFT, with waves that fade out about a cutoff of 510 eV and end at 561, the one k-point (¼, ¼, ¼) and 0.01 eV of Gaussian smearing. A learned potential proposed each route, and r²SCAN and HSE06 each relaxed its ends and its elastic band, unless a member's note says otherwise. The other hybrids are single points on HSE06's path, and the other functionals on r²SCAN's. Each member has its own lowest route, so the partner atoms can differ, as well as what the series changes. A route has a start and an end. Each is this route's own local minimum, with the reactants or the products side by side, and their lowest form can lie well under it. A site alone was relaxed once from the clean stack's structure, with no search for lower forms. Against 10 measured activation energies of H₂'s reaction with dangling bonds and of the H's loss, with zero-point terms, HSE06 was 0.35 eV off on average (16% of their size). That missed our marks, but beat predicting no change between like cases. The others' mean misses were: HISS 0.36 eV (17%), r²SCAN 0.39 eV (18%). At the Si and Ge of a channel, its barriers counted from H₂ in the gas were on average 0.33 eV too low (21%), and its energies to free an H atom 0.48 eV too high (18%). Some of the measured barriers count from H₂ dissolved in the oxide, which could move that first error by 0.1 eV (6%) either way. Those are all in Si, SiGe, SiC or SiO₂, and no other material's, passivant's or step's energy was checked. On Al₂O₃ on In₀.₅Ga₀.₅As(110): Its faces' As was allowed to bond to the film's metal but not to O, which sets a large dipole. Six As and two Ga atoms there are threefold. In HSE06 the film's bands, and probably its defects' levels with them, lie 1.5 eV lower against the channel than on a cation-terminated (001) face, and the barrier for electrons is 1.2 eV in place of 2.8. Measured barriers are nearer the latter."}, {"for": ["H₂", "H₂O"], "about": "Plane-wave PAW DFT, with waves that fade out about a cutoff of 510 eV and end at 561, the one k-point (¼, ¼, ¼) and 0.01 eV of Gaussian smearing. A learned potential proposed each route, and r²SCAN and HSE06 each relaxed its ends and its elastic band, unless a member's note says otherwise. The other hybrids are single points on HSE06's path, and the other functionals on r²SCAN's. Each member has its own lowest route, so the partner atoms can differ, as well as what the series changes. A route has a start and an end. Each is this route's own local minimum, with the reactants or the products side by side, and their lowest form can lie well under it. Against 10 measured activation energies of H₂'s reaction with dangling bonds and of the H's loss, with zero-point terms, HSE06 was 0.35 eV off on average (16% of their size). That missed our marks, but beat predicting no change between like cases. The others' mean misses were: HISS 0.36 eV (17%), r²SCAN 0.39 eV (18%). At the Si and Ge of a channel, its barriers counted from H₂ in the gas were on average 0.33 eV too low (21%), and its energies to free an H atom 0.48 eV too high (18%). Some of the measured barriers count from H₂ dissolved in the oxide, which could move that first error by 0.1 eV (6%) either way. Those are all in Si, SiGe, SiC or SiO₂, and no other material's, passivant's or step's energy was checked. On Al₂O₃ on In₀.₅Ga₀.₅As(110): Its faces' As was allowed to bond to the film's metal but not to O, which sets a large dipole. Six As and two Ga atoms there are threefold. In HSE06 the film's bands, and probably its defects' levels with them, lie 1.5 eV lower against the channel than on a cation-terminated (001) face, and the barrier for electrons is 1.2 eV in place of 2.8. Measured barriers are nearer the latter."}], "members": [{"member": "HF", "note": "In HSE06 the start lies under 0.03 eV below the top, and so is hardly a minimum. In r²SCAN the start reacted as it relaxed, so it was relaxed again with Ga100–F264 and H263–H265 held apart, at about a learned potential's distance. It is no minimum, and energies that count from it depend on that distance. In r²SCAN the program warned that the band's barrier is doubtful. In r²SCAN no point of the path is higher than its start, which stands for the top.", "HSE06": 0.05, "HISS": 0.04, "r²SCAN": -0.21, "r²SCAN+rVV10": -0.37, "RPBE": 0.4}, {"member": "H₂", "HSE06": 1.33, "HISS": 1.39, "r²SCAN": 1.29, "r²SCAN+rVV10": 1.2, "RPBE": 1.6}, {"member": "H₂O", "note": "In r²SCAN another route's end, with the products placed otherwise, lies 0.43 eV under this one's, so the barrier from there is that much higher. The two paths differ in whether Al204–H263 changes, so some of the functionals' spread may come from that.", "HSE06": 0.56, "HISS": 0.55, "r²SCAN": 0.26, "r²SCAN+rVV10": 0.04, "RPBE": 0.98}], "agreement": {"margin": 0.05, "all methods": {"on_each_member's_sign": {"agree": 1, "disagree": 1, "too_close_to_tell": 1}, "on_each_pair's_order": {"agree": 3, "disagree": 0}}, "HISS against HSE06": {"on_each_member's_sign": {"agree": 2, "disagree": 0, "too_close_to_tell": 1}, "on_each_pair's_order": {"agree": 3, "disagree": 0}, "mean_difference": 0.0133, "mean_absolute_difference_as_percent_of_the_mean_size": 4.1, "mean_absolute_difference_in_changes_between_members_as_percent_of_their_mean_size": 5.5}, "r²SCAN against HSE06": {"on_each_member's_sign": {"agree": 2, "disagree": 0, "too_close_to_tell": 1}, "on_each_pair's_order": {"agree": 3, "disagree": 0}, "mean_difference": -0.2, "mean_absolute_difference_as_percent_of_the_mean_size": 30.9, "mean_absolute_difference_in_changes_between_members_as_percent_of_their_mean_size": 20.3}, "r²SCAN+rVV10 against HSE06": {"on_each_member's_sign": {"agree": 1, "disagree": 0, "too_close_to_tell": 2}, "on_each_pair's_order": {"agree": 3, "disagree": 0}, "mean_difference": -0.357, "mean_absolute_difference_as_percent_of_the_mean_size": 55.2, "mean_absolute_difference_in_changes_between_members_as_percent_of_their_mean_size": 30.5}, "RPBE against HSE06": {"on_each_member's_sign": {"agree": 2, "disagree": 0, "too_close_to_tell": 1}, "on_each_pair's_order": {"agree": 3, "disagree": 0}, "mean_difference": 0.347, "mean_absolute_difference_as_percent_of_the_mean_size": 53.6, "mean_absolute_difference_in_changes_between_members_as_percent_of_their_mean_size": 11.7}}}]}